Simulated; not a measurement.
{"series": "Exchange of hydroxide, oxide or water for Cl⁻, and a proton, to give Ta(V) with 1 × chloride, at a net charge of q", "what_changes": "the net charge q, by protons", "about": "These values are gathered from the members' own records, and the series may have further members that aren't given here. A pair of members is compared in the methods that have both. The methods disagree on it if two put it in opposite orders, each by more than any stated margin, and it's otherwise too close to tell if one is within that margin. Signs are counted likewise. A percentage is null where the mean size is within the margin. Agreement between methods doesn't show that they're right.", "quantities": [{"quantity": "log₁₀ K of exchange, with 12 outer waters", "methods_and_checks": ["Single points in def2-TZVPD and SMD water, with any CCSD(T) in a local approximation (DLPNO) and near its basis limit, on B3LYP-D4's structures and vibrations of the lowest forms that a learned potential proposed, at 25 °C. Any CCSD(T) has ωB97M-V's outer waters. All methods share their arrangements, which scatter by about 6 kJ/mol a solute, so small differences between members may be chance. We found too few measured constants of this sort to check it. As a rough guide, this is the check of our binding constants. Against 553 binding constants that were measured, or follow from measured constants, ωB97M-V's values with 12 outer waters were 2.5 powers of ten off on average (50% of their mean size), with a mean error of +1.8.", "The local approximation can err more for a metal's oxo ions than for other species. On seven such reactions it was within 0.04 eV of canonical CCSD(T) for four, and off by 1.0, 2.2 and 2.3 powers of ten for the rest, the last being for HMnO₄'s pKa with no outer waters, which it puts at −2.0 against the canonical −4.3 (about 50% off)."], "members": [{"member": "q = 0", "note": "[TaO(OH)₃(H₂O)₂] + Cl⁻ + H⁺ ⇌ [TaCl(OH)₄(H₂O)] + H₂O.", "ωB97M-V": 0.0, "PBE0-D3(BJ)": -0.5, "r²SCAN-D4": -0.6}, {"member": "q = −1", "note": "[TaO(OH)₄(H₂O)]⁻ + Cl⁻ + H⁺ ⇌ [TaOCl(OH)₃(H₂O)]⁻ + H₂O.", "ωB97M-V": 3.7, "PBE0-D3(BJ)": 3.8, "CCSD(T)": 5.3}]}, {"quantity": "log₁₀ K of exchange, with no outer waters", "methods_and_checks": ["Single points in def2-TZVPD and SMD water, with any CCSD(T) in a local approximation (DLPNO) and near its basis limit, on B3LYP-D4's structures and vibrations of the lowest forms that a learned potential proposed, at 25 °C. Each species' form was chosen by ωB97M-V, allowing for outer waters, and so needn't be its lowest without them, or in another method. We found too few measured constants of this sort to check it. As a rough guide, this is the check of our binding constants. Against 553 binding constants that were measured, or follow from measured constants, ωB97M-V's values with no outer waters were 9.3 powers of ten off on average (185% of their mean size), with a mean error of +9.3.", "The local approximation can err more for a metal's oxo ions than for other species. On seven such reactions it was within 0.04 eV of canonical CCSD(T) for four, and off by 1.0, 2.2 and 2.3 powers of ten for the rest, the last being for HMnO₄'s pKa with no outer waters, which it puts at −2.0 against the canonical −4.3 (about 50% off)."], "members": [{"member": "q = 0", "note": "[TaO(OH)₃(H₂O)₂] + Cl⁻ + H⁺ ⇌ [TaCl(OH)₄(H₂O)] + H₂O.", "ωB97M-V": 7.3, "PBE0-D3(BJ)": 10.5, "r²SCAN-D4": 9.4, "LC-ωPBE-D3(BJ)": 11.0}, {"member": "q = −1", "note": "[TaO(OH)₄(H₂O)]⁻ + Cl⁻ + H⁺ ⇌ [TaOCl(OH)₃(H₂O)]⁻ + H₂O.", "ωB97M-V": 8.8, "PBE0-D3(BJ)": 12.1, "r²SCAN-D4": 10.8, "LC-ωPBE-D3(BJ)": 11.9, "CCSD(T)": 12.0}]}, {"quantity": "the product's shortest bond from the centre to that ligand, in Å", "methods_and_checks": ["B3LYP-D4 in C-PCM water, with no outer waters. Each species' form was chosen by ωB97M-V, allowing for outer waters, and so needn't be its lowest without them, or in another method."], "members": [{"member": "q = 0", "note": "In [TaCl(OH)₄(H₂O)].", "B3LYP-D4": 2.531}, {"member": "q = −1", "note": "In [TaOCl(OH)₃(H₂O)]⁻.", "B3LYP-D4": 2.754}]}]}